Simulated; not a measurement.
{"formula": "Cd7ZnTe8", "space_group": "F-43m", "property": "large polarons", "method": {"name": "r²SCAN+rVV10, by Fröhlich's model and Feynman's solution of it, from the band masses, the Born charges and the vibrations at Γ, with the response to a field in r²SCAN", "program": "dft", "known_error": "In our tests on six simple semiconductors and halides, the electrons' coupling lay within 20% of the value that follows from measurements in five (listed by Devreese, arXiv:cond-mat/0004497) and was half of it in CuCl (whose measured phonon we took from memory), and holes, edges of d or f bands and compounds of Pb, Bi or Po weren't tested."}, "notes": ["Spin–orbit coupling is left out. Where the edge is made of the p, d or f levels of Te, it can change a mass severalfold, and the other values change with the mass.", "Masses are in electron masses, at the polar phonons' energy from each band edge, and α is the Fröhlich coupling. The model leaves out short-range forces, which can trap a carrier whatever its α.", "The remaining notes are on the crystal's structure and ground state.", "Without spin–orbit coupling, a narrow gap in r²SCAN+rVV10 of a compound of Sb, Te, Hg or Tl can be too wide as well as too narrow.", "With spin–orbit coupling a gap in r²SCAN+rVV10 is usually too narrow, so it needn't be nearer the real one than the gap without."], "caution": "Some of these results are doubtful; see the notes after them.", "structure": {"cell": {"a": 12.924}, "sites": [["Cd", "4a", 0, 0, 0], ["Cd", "24g", 0.0015, 0.25, 0.25], ["Zn", "4b", 0.5, 0.5, 0.5], ["Te", "16e", 0.3804, 0.3804, 0.3804], ["Te", "16e", 0.8749, 0.8749, 0.8749]], "relaxed_in": "r²SCAN+rVV10", "starting_structure": "an ordered model of a disordered alloy, made by putting other elements into a structure from the Materials Project or the Crystallography Open Database and relaxing it with the learned potential PET-OMat"}, "values": {"electron_frohlich_coupling": 0.29, "electron_polaron_binding_meV": 6.1, "electron_polaron_mass_m_e": 0.099, "hole_frohlich_coupling": 0.712, "hole_polaron_binding_meV": 15, "hole_polaron_mass_m_e": 0.72, "mean_longitudinal_polar_phonon_meV": 21}, "ground_state": {"method": "r²SCAN+rVV10", "program": "dft", "energy_above_hull_meV_per_atom": 7, "magnetic_order": "none"}, "notes_on_the_results": {"notes": ["ε∞ is 7.56 and ε₀ is 10.5, and 1/ε∞ − 1/ε₀, as a mean over directions, is 0.0371. The longitudinal polar modes that screen most lie at about 20 meV.", "Electrons: the conductivity mass is 0.094, and α uses ⟨√m⟩² = 0.094. Summed over the polar modes, α is 0.29, and with a mean phonon of 21 meV the length √(ħ/2mω) is 44.0 Å. The polaron is bound by 6.1 meV, and its mass is 0.099.", "Holes: the conductivity mass is 0.63, and α uses ⟨√m⟩² = 0.57, over 3 bands. Summed over the polar modes, α is 0.71, and with a mean phonon of 21 meV the length √(ħ/2mω) is 17.9 Å. The polaron is bound by 15.1 meV, and its mass is 0.72. By direction and band, the masses run from about 0.080 to 2.5 or more, so one mass stands for them only roughly.", "With so narrow a calculated gap, ε∞ and a light band's mass can be far off, and the polarons' values with them.", "The remaining notes are on the crystal's structure and ground state.", "The ground state's band edges weren't searched for again with spin–orbit coupling, so its gap with that may be too wide."]}, "run_times": {"this_property": ["r²SCAN+rVV10 finite-difference Γ-point phonons with their ground state (16 atoms, 4×4×4 k-mesh): 83 s on 16 vCPUs (AMD EPYC).", "r²SCAN DFPT permittivity and Born charges with their ground state (16 atoms, 4×4×4 k-mesh, 4×4×4 k-mesh for the density and further k-points of its own for the field's response): 60 s on 16 vCPUs (AMD EPYC).", "r²SCAN+rVV10 single point with band energies (16 atoms, 16 k-points, bands at 49 k-points): 22 s on 16 vCPUs (AMD EPYC).", "Together these used 44 vCPU-minutes."]}}